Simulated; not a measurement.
{"material": "amorphous Mo₅₈Ti₁₆P₁₄Nb₁₂", "nominal_atomic_percent": {"Mo": 58.0, "Nb": 12.0, "P": 14.0, "Ti": 16.0}, "how_its_cells_were_made": "The learned potential PET-MAD-S 1.6 cooled 6 melts of about 100 atoms (starting temperature 2500 to 2600 K) at 28 to 29 K/ps, with its pressure corrected to DFT's, to 45% of their starting temperature, and then to 300 K in a few ps. VASP, in r²SCAN at one k-point, without spin, then relaxed each glass's atoms and volume at 0 K. So fast a quench leaves more disorder than a real glass has, and the composition may really crystallise or unmix.", "cell": "Number 1 of 6. One cell's values scatter about the glass's.", "atoms_in_the_cell": {"Mo": 58, "Nb": 12, "P": 14, "Ti": 16}, "structure": {"method": "A learned potential's quench, relaxed in r²SCAN by VASP.", "cubic_cell_side_angstrom": 11.654, "positions_angstrom": {"Mo": [[0.91, 0.21, 5.18], [11.34, 2.04, 6.57], [6.64, 1.3, 1.05], [3.76, 6.74, 8.27], [6.76, 4.16, 0.18], [1.42, 3.28, 4.79], [2.09, 7.49, 2.09], [7.1, 5.83, 2.25], [8.88, 0.46, 1.75], [4.9, 6.12, 4.09], [7.37, 10.63, 3.28], [9.37, 6.27, 1.1], [4.37, 3.56, 8.2], [0.47, 9.3, 4.64], [6.92, 11.35, 7.9], [6.6, 10.17, 0.73], [7.96, 8.73, 7.19], [1.98, 10.55, 2.77], [5.89, 9.36, 5.32], [10.82, 2.27, 0.87], [5.52, 0.41, 5.32], [9.94, 3.58, 4.93], [1.19, 6.22, 4.21], [5.21, 11.06, 10.36], [2.0, 2.81, 1.65], [6.2, 2.47, 6.95], [7.22, 4.39, 4.58], [5.8, 2.16, 10.04], [2.81, 2.02, 9.97], [11.51, 5.1, 6.31], [7.2, 7.3, 4.55], [9.91, 4.54, 11.07], [0.78, 9.39, 0.29], [3.32, 8.56, 4.03], [11.61, 1.84, 3.23], [5.45, 3.68, 2.31], [4.55, 10.72, 3.09], [9.5, 6.0, 3.83], [2.9, 1.26, 3.68], [11.65, 6.61, 0.11], [3.05, 1.85, 6.53], [9.9, 0.83, 8.49], [1.36, 3.39, 7.99], [4.35, 0.16, 8.11], [8.72, 2.45, 10.86], [4.51, 6.2, 1.06], [4.65, 3.24, 4.96], [10.98, 8.24, 7.59], [2.57, 6.86, 10.82], [5.15, 8.99, 7.92], [4.9, 8.14, 10.51], [3.04, 4.66, 3.15], [11.53, 1.97, 9.91], [9.75, 0.29, 4.4], [5.19, 5.4, 9.97], [10.29, 10.75, 6.69], [7.33, 1.8, 3.95], [11.18, 7.9, 2.57]], "Nb": [[0.72, 6.04, 8.66], [8.18, 11.61, 10.55], [2.44, 9.22, 9.0], [9.71, 9.08, 11.54], [3.42, 9.52, 0.66], [11.52, 10.61, 9.61], [1.31, 0.47, 0.66], [5.56, 8.24, 2.26], [5.95, 5.64, 6.8], [4.02, 0.87, 0.75], [8.72, 3.43, 2.19], [2.9, 5.04, 6.25]], "P": [[6.86, 7.0, 8.86], [4.26, 7.55, 6.03], [10.61, 11.5, 0.1], [0.15, 8.1, 9.94], [8.13, 4.04, 6.77], [10.98, 7.26, 5.3], [5.17, 1.44, 3.05], [7.88, 10.86, 5.69], [2.02, 5.3, 1.03], [9.28, 9.83, 8.88], [7.76, 1.87, 8.73], [0.98, 9.99, 7.01], [2.74, 4.76, 9.48], [2.66, 11.25, 10.35]], "Ti": [[1.77, 7.67, 6.39], [10.15, 3.83, 8.37], [3.21, 10.46, 5.91], [7.12, 7.05, 11.47], [11.56, 4.66, 2.34], [9.3, 8.92, 4.84], [9.37, 7.04, 9.55], [3.84, 3.9, 11.61], [10.89, 10.57, 2.51], [7.21, 9.21, 9.88], [8.54, 1.56, 6.29], [1.53, 0.45, 8.1], [9.03, 6.3, 6.66], [0.91, 4.0, 10.99], [7.52, 4.52, 9.13], [8.45, 8.41, 2.26]]}}, "density": {"method": "The volume that VASP's r²SCAN gave after the learned potential's quench.", "known_error": "Against 31 measured amorphous metals it was 3% high on average, and its root-mean-square error in a change was 9%.", "g_per_cm3": 8.27}, "resistivity": {"method": "Calculated by the Kubo–Greenwood formula, in r²SCAN without spin, by our plane-wave PAW DFT code, at 500 eV on a shifted 3×3×3 mesh. The formula's delta function is broadened to a half-width of 0.1 eV at 1/e of its height. The conductivity is averaged over the axes. The structure is VASP's relaxed one, with no thermal motion, so the temperature enters only by the Fermi function. Spin–orbit coupling, localisation beyond the cell, and a real sample's impurities, voids and surfaces are left out.", "known_error": "It narrowly missed our bar on 93 measured amorphous metals with under 40% of Mn, Fe and Co. It was about 10% low on average, and the root-mean-square error of the logarithm was 26% (32% among films), against 53% for one constant. By a split made afterwards, the 71 that are based on transition metals give 21% against 28%, with 83% of clearly different pairs in the right order, where our bar is 85%. All ten that measure over 300 µΩ cm came out at 0.4 to 0.7 of that. Only one of the 93 held nitrogen, and none was a boride or phosphide of an early transition metal.", "at_300_k_microohm_cm": 151.0, "at_other_broadenings_microohm_cm": {"0.05 eV": 152.0, "0.2 eV": 144.0, "0.4 eV": 132.0}, "notes_on_the_results": {"cautions": ["Among the checked alloys that were calculated at 100 to 200 µΩ cm, one constant did as well as this method (22%), so a small difference from another such alloy may not be real."]}}, "density_of_states": {"method": "Our sums over the same levels, in r²SCAN without spin, by our plane-wave PAW DFT code, each broadened by exp(−x²/s²) with s = 0.15 eV, and counting both spins.", "known_error": "It wasn't checked against measurements. A measured Sommerfeld coefficient is larger than the bare one, by the electrons' coupling to vibrations and spins.", "at_the_fermi_level_per_ev_and_atom": 0.73}, "run_times": ["r²SCAN ground state and Kubo–Greenwood sums in our DFT code (100 atoms): 282 s on 16 vCPUs (AMD EPYC)."]}